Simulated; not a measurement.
{"formula": "Sr3Co2O4Cl2", "space_group": "I4/mmm", "property": "phonon spectrum", "method": {"name": "harmonic phonons by finite displacements in r²SCAN+U", "program": "The DFT code for the forces and phonopy 4.13 for the dynamical matrices, with our own scripts for the force constants, their interpolation and the sums", "known_error": "In our tests of r²SCAN on magnetic insulators, mostly with a U, the highest optical frequency at Γ, without any longitudinal shift, was typically 1% from the measured one and at worst 35% (17 crystals), and the entropy, which lacks the spins' part, up to 22% too low (4). Those tests had phonopy's usual interpolation, and not this one, which hasn't been tested against measurement. It's least sure for the softest sound waves, which it can make too stiff or too soft, and so for the displacements, above all in layers, chains or molecules."}, "notes": ["The force constants are from frozen waves at 5 distinct wavevectors, on a superlattice that is at least 8 Å across.", "Its magnetic state has less symmetry than its space group, as has any distortion that comes with it, which can split modes, and where it makes two kinds of one named point, the softer is listed.", "The LO–TO splitting is from Born charges and ε∞ found by perturbation theory with PBEsol+U, on the crystal as relaxed in PBEsol+U, with a U of 3.32 eV on Co, so the longitudinal modes and the highest frequency are less sure than the rest.", "The optical frequencies at Γ are without the shift of the longitudinal modes.", "On a superlattice under 10 Å across the displacements may be off by 5% or more, since it has few of the long waves on which they rest.", "The sums over the modes are given whether or not the crystal survives to each temperature, and leave out anharmonicity, thermal expansion and the spins' part.", "An instability between the calculated wavevectors could be missed, as could a weak one to a uniform strain.", "The Debye temperature is that of a Debye spectrum with the same mean frequency, and can lie far from the usual one, which rests on the sound waves.", "Wavevectors q are in the reciprocal axes of the conventional cell.", "The remaining notes are on the crystal's structure and ground state.", "In our tests on oxides, the gap in r²SCAN with a U missed measured ones by 0.5 eV on average, and was about as often too wide as too narrow.", "r²SCAN+U can choose the wrong magnetic order, or give one to a crystal that really has none."], "caution": "Some of these results are doubtful; see the notes after them.", "structure": {"cell": {"a": 4.013, "c": 22.365}, "sites": [["Sr", "2a", 0, 0, 0], ["Sr", "4e", 0, 0, 0.1505], ["Co", "4e", 0, 0, 0.4249], ["O", "8g", 0, 0.5, 0.0768], ["Cl", "4e", 0, 0, 0.2973]], "relaxed_in": "r²SCAN+U (U = 2.3 eV on Co)", "starting_structure": "a calculated one from the Materials Project"}, "values": {"has_imaginary_modes": false, "highest_frequency_cm-1": 617, "optical_frequencies_at_gamma_cm-1": [67, 67, 97, 97, 106, 134, 146, 146, 150, 150, 151, 152, 174, 174, 180, 180, 195, 209, 215, 251, 305, 305, 323, 323, 337, 404, 502, 502, 509, 509], "highest_longitudinal_frequency_at_gamma_cm-1": 577, "frequencies_at_zone_boundary_cm-1": {"q = (0, 0, 1)": [33, 33, 46, 50, 50, 87, 107, 107, 135, 135, 146, 156, 161, 161, 169, 169, 181, 181, 190, 195, 214, 222, 251, 305, 305, 323, 323, 404, 405, 502, 502, 509, 509], "q = (1/2, 0, 1/2)": [87, 97, 112, 114, 114, 117, 123, 126, 128, 145, 145, 154, 162, 165, 168, 179, 179, 195, 197, 239, 254, 261, 268, 282, 296, 330, 342, 384, 419, 484, 488, 508, 548], "q = (1/2, 1/2, 0)": [103, 115, 116, 128, 128, 131, 131, 136, 154, 156, 156, 156, 165, 170, 176, 181, 183, 185, 203, 218, 219, 247, 247, 258, 267, 277, 277, 295, 295, 437, 469, 597, 617]}, "dispersion_cm-1": {"(ζ, 0, 0)": {"ζ = 0": [0, 0, 0, 67, 67, 97, 98, 106, 134, 146, 148, 150, 151, 152, 152, 174, 175, 180, 192, 195, 209, 215, 251, 305, 319, 323, 337, 390, 404, 502, 505, 509, 577], "ζ = 1/2*": [86, 97, 113, 114, 115, 117, 123, 126, 128, 145, 145, 154, 162, 164, 169, 179, 179, 194, 198, 239, 254, 261, 268, 282, 296, 330, 342, 384, 419, 484, 488, 508, 548], "ζ = 1": [33, 33, 46, 50, 50, 87, 107, 107, 135, 135, 146, 156, 161, 161, 169, 169, 181, 181, 190, 195, 214, 222, 251, 305, 305, 323, 323, 404, 405, 502, 502, 509, 509]}, "(ζ, ζ, 0)": {"ζ = 0": [0, 0, 0, 67, 67, 97, 98, 106, 134, 146, 148, 150, 151, 152, 152, 174, 175, 180, 192, 195, 209, 215, 251, 305, 319, 323, 337, 390, 404, 502, 505, 509, 577], "ζ = 1/4*": [76, 81, 102, 104, 114, 116, 121, 136, 142, 149, 152, 157, 158, 162, 171, 179, 196, 201, 213, 220, 221, 235, 250, 277, 281, 289, 322, 410, 411, 416, 437, 567, 608], "ζ = 1/2": [103, 115, 116, 128, 128, 131, 131, 136, 154, 156, 156, 156, 165, 170, 176, 181, 183, 185, 203, 218, 219, 247, 247, 258, 267, 277, 277, 295, 295, 437, 469, 597, 617]}, "(0, 0, ζ)": {"ζ = 0": [0, 0, 0, 67, 67, 97, 97, 106, 146, 146, 150, 150, 150, 151, 174, 174, 180, 180, 185, 195, 209, 227, 251, 305, 305, 323, 323, 396, 404, 502, 502, 509, 509], "ζ = 1/2*": [20, 20, 29, 60, 60, 98, 102, 102, 139, 139, 147, 155, 157, 157, 172, 172, 181, 181, 188, 195, 211, 225, 251, 305, 305, 323, 323, 400, 405, 502, 502, 509, 509], "ζ = 1": [33, 33, 46, 50, 50, 87, 107, 107, 135, 135, 146, 156, 161, 161, 169, 169, 181, 181, 190, 195, 214, 222, 251, 305, 305, 323, 323, 404, 405, 502, 502, 509, 509]}}, "density_of_states": {"bin_width_cm-1": 40, "percent_of_modes": [0, 3, 14, 21, 17, 9, 9, 7, 3, 3, 4, 3, 2, 2, 3, 1]}, "mean_frequency_cm-1": 232, "mean_frequency_by_element_cm-1": {"Sr": 136, "Co": 209, "O": 355, "Cl": 155}, "debye_temperature_of_the_mean_frequency_K": 445, "widest_gap_cm-1": 0, "zero_point_energy_meV_per_atom": 43.2, "vibrational_free_energy_meV_per_atom": {"50 K": 43, "100 K": 40, "200 K": 26, "298 K": 2, "600 K": -112, "1000 K": -321}, "vibrational_entropy_J_per_K_mol_atoms": {"50 K": 1.9, "100 K": 7.8, "200 K": 19.1, "298 K": 27.4, "600 K": 43.7, "1000 K": 56.2}, "isochoric_heat_capacity_J_per_K_mol_atoms": {"50 K": 4.8, "100 K": 12.6, "200 K": 19.5, "298 K": 22.0, "600 K": 24.1, "1000 K": 24.6}, "isochoric_specific_heat_at_298_K_J_per_g_K": 0.47, "mean_on_site_force_constant_N_per_m": {"Sr": 108, "Co": 179, "O": 134, "Cl": 53}, "rms_displacement_along_one_axis_at_298_K_Å": {"Sr": 0.083, "Co": 0.076, "O": 0.089, "Cl": 0.105}, "rms_displacement_along_one_axis_at_0_K_Å": {"Sr": 0.04, "Co": 0.041, "O": 0.06, "Cl": 0.057}, "rms_displacement_by_axis_at_298_K_Å": {"Sr": {"c": 0.087, "perpendicular to c": 0.081}, "Co": {"c": 0.093, "perpendicular to c": 0.066}, "O": {"c": 0.107, "perpendicular to c": 0.077}, "Cl": {"c": 0.106, "perpendicular to c": 0.105}}}, "ground_state": {"method": "r²SCAN+U", "program": "dft", "energy_above_hull_meV_per_atom": 26, "magnetic_order": "antiferromagnetic"}, "notes_on_the_results": {"notes": ["For the interpolation, each force constant, apart from the dipoles' part, which is summed by Ewald's method, is shared among its pair's periodic images, with weights that fall as the seventh power of their distance, and the shares are then adjusted to meet Born and Huang's conditions of rotational invariance and zero stress. That leaves the modes at the superlattice's own wavevectors as they were calculated.", "The zone's boundary is listed only where a wave doubles the cell. The softest mode there has 54% of its kinetic energy on Sr, 27% on Co and 14% on O, and moves the atoms mostly perpendicular to c.", "The spectrum has no gap wider than 6 cm⁻¹.", "The forces are those of its calculated antiferromagnetic order at 0 K.", "Its d or f orbitals are ordered, and how its modes split depends on which of their states the search found.", "The dispersion's lines are in the reciprocal axes of the conventional cell, and run from Γ up to the wave that doubles the primitive cell. A point with * is interpolated, which is least sure for the lowest branches, and can make a real mode imaginary, or an imaginary one real. At ζ = 0 the longitudinal modes have their shift for that direction. On a superlattice under 10 Å across, a low mode with * can be off by half or more, as one was in our test of HfVGe. The moments make some equivalent directions unlike. Each line is only one of those, and its indices don't say which."]}, "run_times": {"this_property": ["r²SCAN+U single point (22 atoms, 96 k-points, spin-polarised): 35 s on 16 vCPUs (AMD EPYC).", "r²SCAN+U single point, 88 runs (spin-polarised): from 45 s (22 atoms, 96 k-points) to 9.4 min (44 atoms, 48 k-points) on 16 vCPUs (Intel Xeon), summing to 5.4 h.", "PBEsol+U single point, 4 runs (22 atoms, spin-polarised): from 11 s (20 k-points, light settings) to 16 s (32 k-points) on 4 vCPUs (AMD EPYC), summing to 53 s.", "PBEsol+U single point (22 atoms, 189 k-points, spin-polarised): 16 s on 16 vCPUs (AMD EPYC).", "PBEsol+U search for the lowest filling of the orbitals, 2 runs (22 atoms, spin-polarised, light settings): 8 s (15 k-points) and 3.3 min (9 k-points) on 4 vCPUs (AMD EPYC).", "PBEsol+U relaxation (22 atoms, 32 k-points, spin-polarised, 6 steps): 17 s on 16 vCPUs (AMD EPYC).", "PBEsol+U single point with band energies, 2 runs (22 atoms, 189 k-points, spin-polarised): 18 s (bands at 16 k-points) and 24 s (bands at 44 k-points) on 16 vCPUs (AMD EPYC).", "PBEsol+U DFPT permittivity and Born charges with their ground state (22 atoms, 48 k-points, 256-point k-mesh for the field's response in a reduced basis, spin-polarised): 8.3 min on 16 vCPUs (AMD EPYC).", "phonopy, phonon spectrum and thermal properties from given force constants (11 atoms): 3 s on 4 vCPUs (AMD EPYC).", "phonopy, phonon spectrum and thermal properties from given force constants (11 atoms): 23 s on 1 vCPU (Intel Xeon).", "phonopy, phonon density of states from given force constants (11 atoms): 8 s on 1 vCPU (Intel Xeon).", "phonopy, phonon dispersion from given force constants (11 atoms): 1 s on 1 vCPU (Intel Xeon).", "Together these used 90 vCPU-hours."]}}